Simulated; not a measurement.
{"formula": "InGa3N4", "space_group": "Cm", "property": "point defect", "of": {"defect": "interstitial N"}, "method": {"name": "r²SCAN supercell at one k-point, searched from several starting structures in PBEsol, relaxed in VASP, given its energies by single points in our DFT code, corrected for its size, and set against HSE06's band edges", "program": "VASP 6.6.1 for the supercells' structures, with our DFT code for their energies, our DFT code for the band edges and the permittivity, and pydefect 0.10.1 for the correction", "known_error": "This sort of defect wasn't checked systematically, but donors' levels deeper than 0.1 eV were 0.4 eV from measured ones on average, and anion vacancies' 0.6 eV; formation energies were 0.5 eV off for Schottky and Frenkel pairs, nearly all in halides, and a like calculation of neutral oxygen vacancies was 0.8 eV off. All those tests but the oxygen vacancies' had VASP's energies for the supercells, and not our DFT code's. The cells weren't relaxed again in our DFT code, which would usually change the energies only slightly. A capture's relaxation and emission peak are more sensitive to that."}, "notes": ["Charges from +3 to −3 were calculated, in a supercell of 72 atoms whose images lie 9.8 Å apart. There, at one mean-value k-point, away from Γ, VASP relaxed 24 defect structures with PBEsol, and then, with r²SCAN, the best at each charge that the defect held. A relaxation stops, often at its first step in the second functional, once it is predicted to gain under 4 meV more in the first or 8 meV in the second, and that gain is counted. One that runs out of steps may have up to 50 meV left. The size correction (after Kumagai and Oba) uses a static permittivity of 10.6 to 11.5 by axis.", "The remaining notes are on the crystal's structure and ground state.", "The gap in r²SCAN is typically 20 to 30% too narrow, by our tests."], "caution": "Some of these results are doubtful; see the notes after them.", "values": {"host_band_gap_eV": 2.18, "stable_charges": [3, 2, 1, 0], "transition_levels": [{"charges": "+3/+2", "above_valence_band_eV": 0.12, "below_conduction_band_eV": 2.06}, {"charges": "+2/+1", "above_valence_band_eV": 0.38, "below_conduction_band_eV": 1.8}, {"charges": "+1/0", "above_valence_band_eV": 1.76, "below_conduction_band_eV": 0.42}], "formation_energy_with_fermi_level_at_valence_band_top_eV": {"+3": 1.4, "+2": 1.52, "+1": 1.9, "0": 3.66, "-1": 5.89}, "formation_energy_with_fermi_level_in_mid_gap_eV": 2.99, "growth_for_these_energies": {"chemical_potentials_from_elements_at_0_K_eV": {"N": -0.2}, "in_equilibrium_with": ["the phases into which the crystal would decompose, in its place", "elemental In", "solid GaN from the Materials Project"]}, "unpaired_electrons": {"+3": 0, "+2": 1, "+1": 2, "0": 1}, "capture_of_a_carrier": {"charge_before": 0, "captures": "hole", "zero_phonon_line_eV": 1.76, "relaxation_energy_eV": 0.75, "mean_phonon_energy_meV": 90, "huang_rhys_factor": 8.4, "classical_barrier_to_nonradiative_capture_eV": 0.34, "emission_peak_if_radiative_eV": 1.01, "emission_width_at_300_K_eV": 0.63}}, "structure": {"cell": {"a": 12.063, "b": 3.266, "c": 5.681, "beta": 117.8}, "sites": [["In", "2a", 0, 0, 0], ["Ga", "2a", 0.2459, 0, 0.5812], ["Ga", "2a", 0.4981, 0, 0.5038], ["Ga", "2a", 0.7542, 0, 0.0913], ["N", "2a", 0.1994, 0, 0.1997], ["N", "2a", 0.4265, 0, 0.7427], ["N", "2a", 0.6864, 0, 0.6925], ["N", "2a", 0.9374, 0, 0.2919]], "relaxed_in": "r²SCAN", "starting_structure": "an ordered model of a disordered alloy, made by putting other elements into a structure from the Materials Project or the Crystallography Open Database and relaxing it with the learned potential PET-OMat"}, "ground_state": {"method": "r²SCAN", "program": "our DFT code", "energy_above_hull_meV_per_atom": 55, "magnetic_order": "none"}, "notes_on_the_results": {"notes": ["Aligned by the mean electrostatic potential, HSE06's valence-band top lies 0.54 eV below r²SCAN's, and its conduction-band bottom 0.25 eV above r²SCAN's, whose gap is 1.39 eV with the supercell's settings. Unless it is said below, a deep level stays put while those edges move, so its depth changes by that edge's shift.", "The formation energies and levels are from single points in our DFT code with r²SCAN, at the same k-point, on the structures that VASP relaxed: the perfect cell's and the defect's at charges of +3, +2, +1, 0, −1, −2 and −3. The elements' energies are our DFT code's too, as the chemical potentials are. The structures, the spins, the orbitals that decide which states count and the relaxation that follows a capture are VASP's. So are r²SCAN's own gap and band edges above.", "No negative state was found to be stable in the gap (though the crossing (0/−1) lies only 0.05 eV inside the conduction band).", "At a charge of 0, with one unpaired electron and 72% of the atoms' spin on two N, it has 1 N at 1.37 Å, and one N atom has moved 0.8 Å away from it. At a charge of +1, with two unpaired electrons and 75% of the atoms' spin on two N, it has 1 N at 1.30 Å. At a charge of +2, with one unpaired electron and 55% of the atoms' spin on one N, it has 1 N at 1.21 Å. At a charge of +3, it has 1 N at 1.13 Å, and 2 Ga atoms have moved 0.6 to 0.7 Å away from it.", "At a charge of −1 it or the atoms near it can rearrange, but the best such structure that was found misses being stable by 0.05 eV where it comes nearest: it has 1 N at 1.47 Å.", "By these energies the crystal can't form from N₂ at 1000 K and 1 bar (−1.03 eV for N), so, of the growths that its competing phases allow, the one that needs the least of that gas is taken, whether or not it is the best. These energies put the crystal 55 meV per atom above its competing phases of other formulas, so it is taken as level with them, which narrows the chemical potentials' range or fixes them. From its element at 0 K, whatever else that would form, it costs 0.20 eV less.", "At a charge of 0 the defect can capture a hole from the valence-band top, which frees 1.76 eV. The atoms then move, by 2.1 amu^½ Å in mass-weighted distance, and give 0.75 eV to phonons, so the emission peaks at 1.01 eV. Of that relaxation, 0.16 eV is the correction for the cell's size, mostly for the ions' polarisation beyond it. The motion and its forces are only those within the cell. By the forces that set off that motion, the phonons' mean energy is 90 meV, and so the Huang–Rhys factor is 8.4. That makes the band 0.61 eV wide at half its height in the cold, and 0.63 eV at 300 K. The two states' parabolas cross 0.34 eV up, which is the classical barrier to capture without light. Any error in HSE06's gap passes into these energies. Stiff modes rule the phonons' mean energy, so the Huang–Rhys factor is a lower bound. In our tests in GaN, this method's emission peaks were 0.15 to 0.9 eV too low.", "That near the valence-band top, and at so high a charge, (+3/+2) may not lie in the gap at all, given the error of the correction for the cell's size.", "With the Fermi level at the valence-band top, the formation energy is 10.67 eV at a charge of −2 and 13.71 eV at −3. By these runs those charges are never stable, and in a larger cell the defect may not keep them.", "No growth is in equilibrium with so unstable a crystal. Its own atoms' chemical potentials are on average 0.06 eV higher than those that are used, and one element's may be several times that, which would shift the formation energies, but not the levels.", "The size correction reaches 1.8 eV, so the energy at a charge of +3 is less sure. The level (+3/+2) lies inside r²SCAN's own valence band, and would leave the gap if it moved with that edge to HSE06's. The level (+2/+1) lies inside r²SCAN's own valence band, and would leave the gap if it moved with that edge to HSE06's. Each charge's spin was chosen in PBEsol, at a k-point that splits degenerate levels, so a higher one may be the true one. Only its likeliest places were calculated, so a lower one may have been missed. Only the nearest neighbours are listed, so longer bonds may be left out."]}, "run_times": {"this_property": ["Our DFT code, r²SCAN single point, 9 runs: from 4 s (8 atoms, 96 k-points) to 1.7 min (73 atoms, 1 k-point, spin-polarised, charged cell) on 4 vCPUs, summing to 7.5 min.", "Our DFT code, HSE06 single point with band energies (8 atoms, 225 k-points, bands at 1 k-point): 77 s on 16 vCPUs (AMD EPYC).", "Our DFT code, r²SCAN single point with band energies (8 atoms, 225 k-points, bands at 4 k-points): 9 s on 4 vCPUs (AMD EPYC).", "Our DFT code, r²SCAN DFPT Γ-point phonons, permittivity and Born charges with their ground state (8 atoms, 240 k-points, 1,080-point k-mesh for the density and further k-points of its own for the field's response): 61 s on 16 vCPUs (AMD EPYC).", "pydefect, finite-size charge corrections, 30 runs: 2 to 3 s each on 4 vCPUs, summing to 69 s.", "Its runs, timed or not, include those on the perfect crystal, and any on an element, but not those behind its hull of competing phases."]}}